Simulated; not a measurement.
{"formula": "CeOsSi3", "space_group": "I4mm", "property": "optical response and colour of a metal", "method": {"name": "r²SCAN", "program": "dft", "known_error": "In our tests on 21 metals, its reflectance near 633 nm missed the measured one by 4 percentage points in the median, but by 19 to 28 in copper, TiN and AuAl₂, and in an earlier test by 38 in VN."}, "notes": ["The spectrum is that of independent particles, without local fields or spin–orbit coupling. The free electrons' damping isn't calculated, but taken as 0.1 eV. The transitions between bands are smeared by 0.1 eV, and their lifetimes, which would smooth peaks and dips, are left out.", "A reflectance is a flat surface's at normal incidence, and the colour is that of its mirror reflection in daylight. They and ε are means over polarisations. The film is free-standing and has that mean ε, and the sunlight is AM1.5G. The sphere is far smaller than the wavelength, and a value for a range is a mean over photon energy.", "These are the figures of the magnetic order that is given, and can change much with that order. The plasma energy and colour can be far off if the moments are false. Correlation, which makes the electrons of a narrow f band heavier, is left out, so the real plasma energies are probably lower. r²SCAN misplaces the f levels of Ce, so the transitions from or to them are unreliable.", "The lowest plasmon is taken as the first energy at which ε₁ rises through zero with an ε₂ under 2, or under 5 if that zero is sharp. The strongest peak of energy loss can lie far higher. Over 8 eV ε₁ often grazes zero, so the plasmon can be many eV wide, and another zero could have counted. Its energy hasn't been tested against measurement.", "The remaining notes are on the crystal's structure and ground state.", "r²SCAN leaves the 4f electron of trivalent Ce at the Fermi level, which can make an insulator a metal. A partly filled 4f shell has several states in r²SCAN, and a calculation can end in one that is up to 0.1 eV per atom above the lowest.", "r²SCAN can give a metal moments that are too large, or that the real one lacks, and can choose the wrong order."], "caution": "The crystal's structure or ground state is in some doubt; see the notes after the results.", "values": {"unscreened_plasma_energy_of_free_electrons_eV": 2.36, "polarisation_of_plasmon_and_onset": "none, as they are those of the mean ε", "lowest_plasmon_eV": 17.21, "interband_onset_eV": null, "reflectance_percent": {"450 nm": 50, "550 nm": 50, "633 nm": 52, "650 nm": 54}, "permittivity_at_633_nm": {"ε1": 2.5, "ε2": 21}, "interband_ε2": {"0.5 eV": 35, "0.75 eV": 34, "1 eV": 33, "1.25 eV": 27, "1.5 eV": 29, "2 eV": 19, "3 eV": 17, "5 eV": 11}, "colour_CIELAB": {"L*": 76, "a*": -1, "b*": 0, "C*": 1}, "sunlight_absorbed_by_an_opaque_piece_percent": 46, "daylight_through_a_10_nm_film_percent": 22, "width_of_hyperbolic_range_eV": 0.0, "absorption_of_a_small_sphere_in_water_um2_per_um3": {"400 to 700 nm": 12, "700 to 1350 nm": 4.2}, "mean_interband_ε2_from_800_to_2500_nm": 31}, "structure": {"cell": {"a": 4.211, "c": 9.985}, "sites": [["Ce", "2a", 0, 0, 0], ["Os", "2a", 0, 0, 0.3391], ["Si", "2a", 0, 0, 0.5734], ["Si", "4b", 0, 0.5, 0.2314]], "relaxed_in": "r²SCAN", "starting_structure": "a calculated one from the Materials Project"}, "ground_state": {"method": "r²SCAN", "program": "dft", "energy_above_hull_meV_per_atom": 0, "magnetic_order": "antiferromagnetic", "kind_of_order_is_decided_in_this_method": false}, "notes_on_the_results": {"notes": ["The free electrons' plasma energy is 2.36 eV (2.3 across c and 2.4 along c). The mean ε₁ first rises through zero at 0.50 eV, but with an ε₂ of 38 that is too damped to count as a plasmon. The lowest zero that is sharp, or has little loss, is the plasmon at 17.21 eV.", "The mean ε₂ of the transitions between bands is already over 1 at 0.3 eV, the lowest energy that is looked at, so no onset is given. A clear window, in which it stays under 1 just above the plasmon, is looked for only where the plasmon lies under 5 eV.", "At 633 nm, depending on the polarisation, it reflects 55% across c and 45% along c, a contrast of 10 points.", "The absorption of a small sphere of it in water has no strong, clear peak between 0.5 and 5 eV, but rises to 47 μm² per μm³ by 5 eV. The sphere's plasmon needs ε₁ near −3.5 and a small ε₂.", "From 2.92 eV to 3.73 eV, ε₁ is negative for one polarisation and positive for another, and that is the widest of several such stretches. But to count as hyperbolic it has to be larger in size than ε₂ in both, and no such range is 0.05 eV wide. Within that stretch it comes nearest at 3.40 eV, where ε is −2.4 + 14i across c and 6.7 + 12i along c.", "The remaining notes are on the crystal's structure and ground state.", "The magnetic order is undecided, since the lowest states are too close to rank with confidence."]}, "run_times": {"this_property": ["r²SCAN single point with independent-particle optics (10 atoms, 486 k-points, 87 empty bands, spin-polarised): 37 min on 4 vCPUs (AMD EPYC)."]}}